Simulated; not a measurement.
{"formula": "SrLaNi10", "space_group": "Pmmm", "property": "electric field gradients and quadrupole couplings", "method": {"name": "r²SCAN", "program": "our DFT code", "known_error": "In our tests on 74 crystals, none a known magnet or with a U, 83 quadrupole couplings lay typically 10% from the measured ones, but small ones can be far off, and in four salts with nearly degenerate d orbitals Fe's Mössbauer splittings were mostly 1.6 to 3 times too large."}, "notes": ["The gradients are for atoms at rest. Vzz is the tensor's principal value of largest size. A coupling is the size of eQVzz/h, for the isotope's tabulated quadrupole moment Q (Stone, IAEA, INDC(NDS)-0833, 2021). A site's number counts its element's sites in the structure's order.", "The gradients are those of the magnetic state, whose order, uneven filling of the orbitals or slight distortion can give a site a gradient or an asymmetry that the structure's symmetry forbids. Where it makes a site's atoms differ, the largest is given. An NQR line leaves out the hyperfine field of that order, which would split it.", "The remaining notes are on the crystal's structure and ground state.", "r²SCAN can give a metal moments that are too large, or that the real one lacks, and can choose the wrong order."], "caution": "Some of these results are doubtful; see the notes after them.", "structure": {"cell": {"a": 3.917, "b": 4.989, "c": 8.633}, "sites": [["Sr", "1a", 0, 0, 0], ["La", "1g", 0, 0.5, 0.5], ["Ni", "1d", 0.5, 0, 0.5], ["Ni", "1f", 0.5, 0.5, 0], ["Ni", "2q", 0, 0, 0.3365], ["Ni", "2r", 0, 0.5, 0.1702], ["Ni", "4v", 0.5, 0.2512, 0.252]], "relaxed_in": "r²SCAN", "starting_structure": "a calculated one from the Alexandria database"}, "values": {"sites": {"Sr": {"Vzz_1e21_V_per_m2": 5.03, "asymmetry": 0.03, "isotope": "87Sr", "quadrupole_coupling_size_MHz": 37.1, "highest_NQR_line_MHz": 6.18}, "La": {"Vzz_1e21_V_per_m2": 6.53, "asymmetry": 0.12, "Vzz_axis": "along a", "isotope": "139La", "quadrupole_coupling_size_MHz": 32.5, "highest_NQR_line_MHz": 6.96}, "Ni1": {"Vzz_1e21_V_per_m2": 2.41, "asymmetry": 0.55, "isotope": "61Ni", "quadrupole_coupling_size_MHz": 9.43, "highest_NQR_line_MHz": 4.95}, "Ni2": {"Vzz_1e21_V_per_m2": 1.61, "asymmetry": 0.48, "isotope": "61Ni", "quadrupole_coupling_size_MHz": 6.29, "highest_NQR_line_MHz": 3.27}, "Ni3": {"Vzz_1e21_V_per_m2": 0.47, "asymmetry": 0.3, "isotope": "61Ni", "quadrupole_coupling_size_MHz": 1.85, "highest_NQR_line_MHz": 0.937}, "Ni4": {"Vzz_1e21_V_per_m2": 0.68, "asymmetry": 0.4, "isotope": "61Ni", "quadrupole_coupling_size_MHz": 2.68, "highest_NQR_line_MHz": 1.38}, "Ni5": {"Vzz_1e21_V_per_m2": 2.07, "asymmetry": 0.52, "isotope": "61Ni", "quadrupole_coupling_size_MHz": 8.1, "highest_NQR_line_MHz": 4.23}}}, "ground_state": {"method": "r²SCAN", "program": "our DFT code", "energy_above_hull_meV_per_atom": 20, "magnetic_order": "ferromagnetic"}, "notes_on_the_results": {"notes": ["The gradient at Ni1, Ni2, Ni3, Ni4 and Ni5 is less sure than the known error says. In our repeats of gradients over 0.3 × 10²¹ V/m² that passed our other checks, our DFT code's and VASP's sizes differed by over a quarter at 17 of 48 sites of Ni and 12 of 44 of Ir, against 4% of all others.", "At Sr, Ni1, Ni2, Ni3, Ni4 and Ni5, a coarser mesh of k-points may change the gradient by up to a quarter, or by 0.04 × 10²¹ V/m² where it is small."]}, "run_times": {"this_property": ["Our DFT code, r²SCAN single point with electric field gradients, 2 runs (12 atoms, spin-polarised): 43 s (504 k-points) and 86 s (1,080 k-points) on 16 vCPUs (AMD EPYC)."]}}